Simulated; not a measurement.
{"formula": "LaSi", "space_group": "Pnma", "property": "relaxed structure and ground state", "method": {"name": "r²SCAN0", "program": "dft", "in_general": "The crystal is relaxed with density functional theory in a plane-wave PAW code, using r²SCAN0, a hybrid of r²SCAN with a quarter of exact exchange, with spin. DFT starts from a learned potential's guess (PET-MAD or PET-OMat) where that lies near the starting structure, and from the starting structure too where the guess goes far. A few collinear magnetic orders are tried wherever a moment survives, and the relaxation keeps the starting symmetry unless such an order lowers it. All this is at 0 K, for perfectly ordered crystals, without zero-point energy, spin–orbit coupling, a Hubbard U or long-range dispersion forces. Here r²SCAN relaxes each crystal first and searches its magnetic orders. r²SCAN0 then relaxes it again on a coarser k-mesh, and its energy is corrected to the usual mesh by the change that r²SCAN shows between the two. In HSE06, where we tested it, that leaves an error of about 2 meV per atom in an insulator, and up to 20 in a metal. Where both functionals give a crystal no moments and a gap of over 0.15 eV, and r²SCAN shows that the coarser mesh displaces its structure, that is corrected in the same way."}, "notes": ["r²SCAN0 began from r²SCAN's result, and ran on a coarser k-mesh. Its energy is corrected to the usual mesh by the change that r²SCAN shows between the two, which in a metal leaves it uncertain by 5 to 20 meV per atom."], "values": {"volume_Å3_per_atom": 25.75, "density_g_per_cm3": 5.38, "formation_energy_eV_per_atom": -0.888, "band_gap_eV": 0.0, "magnetic_order": "ferromagnetic", "net_spin_moment_μB_per_formula_unit": 0.49, "largest_atomic_spin_moment_μB": 0.16}, "structure": {"cell": {"a": 8.437, "b": 4.021, "c": 6.073}, "sites": [["La", "4c", 0.1803, 0.25, 0.1141], ["Si", "4c", 0.0309, 0.25, 0.6144]], "relaxed_in": "r²SCAN0", "starting_structure": "a measured one from the Crystallography Open Database", "before_relaxation": {"space_group": "Pnma", "cell": {"a": 8.38, "b": 3.99, "c": 6.02}, "sites": [["La", "4c", 0.1801, 0.25, 0.1136], ["Si", "4c", 0.0303, 0.25, 0.6087]]}}, "measured": ["Measured at an unlisted temperature: a = 8.380 Å, b = 3.990 Å and c = 6.020 Å (Raman and Steinfink, Acta Crystallographica 22, 688, 1967; COD 2310388). The relaxed volume is 2.4% larger. In the measured cell, the relaxed fractional coordinates put every atom within 0.04 Å of its measured place."], "notes_on_the_results": {"notes": ["Relaxed LaSi: space group Pnma, 8 atoms in the primitive cell, 25.75 Å³ per atom, 5.38 g/cm³", "Neighbours: La has 7 Si at 3.15 to 3.29 Å and 8 La (4 at 3.83, 2 at 3.90 and 2 at 4.02 Å). Si has 2 Si at 2.50 Å (107° apart) and 7 La at 3.15 to 3.29 Å.", "Formation energy: −0.888 eV per atom, from double hcp La (space group P6_3/mmc) and Si (space group Fd-3m).", "Magnetism: undecided, since a rougher run with opposed spins, which are slight within the atomic spheres, ended near or below parallel spins and wasn't followed up. The results here are for the lowest of the other states, which is ferromagnetic, with a net moment of 0.49 μB per formula unit (μ₀M = 0.110 T). That doubt is from r²SCAN's search. The moments within atomic spheres, whose radii are about 0.4 of each atom's shortest bond and so grow with it, are La 0.16 μB. This order is the lowest that a search in r²SCAN found from 14 collinear starts.", "r²SCAN had relaxed the crystal to 25.90 Å³ per atom.", "Band gap (r²SCAN0): none, so it is a metal."]}, "run_times": {"this_calculation": ["r²SCAN single point, 22 runs: from 6 s (8 atoms, 144 k-points, light settings) to 83 s (16 atoms, 96 k-points, spin-polarised, light settings) on 4 vCPUs, summing to 11 min.", "r²SCAN single point (8 atoms, 420 k-points, spin-polarised): 22 s on 16 vCPUs (Intel Xeon).", "r²SCAN relaxation, 2 runs (8 atoms, 200 k-points, 5 steps): 11 s and 38 s (spin-polarised) on 4 vCPUs.", "r²SCAN single point (16 atoms, 96 k-points, spin-polarised, light settings): 10 min on 4 vCPUs (Intel Xeon Platinum 8488C).", "r²SCAN0 single point, 2 runs (8 atoms, 72 k-points): 82 s and 2.9 min (spin-polarised) on 16 vCPUs (Intel Xeon).", "r²SCAN0 relaxation, 2 runs (8 atoms, 72 k-points, 4 steps): 4.3 min and 7.0 min (spin-polarised) on 16 vCPUs (Intel Xeon).", "Together these used 5.7 vCPU-hours."]}}